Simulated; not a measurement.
{"formula": "Bi4V2O11", "space_group": "P1", "property": "band gap under pressure", "method": {"name": "r²SCAN+rVV10, from cells of slightly less and more volume with the shape and atoms relaxed, at 0 K", "program": "dft", "known_error": "In our tests of r²SCAN on nine mostly stiff crystals without moments, the gap's dE/d ln V was on average 1.0 eV from the measured one and its dE/dP 7 meV per GPa, though a soft crystal's error per GPa can be many times that."}, "notes": ["The slopes leave out spin–orbit coupling, which can change them.", "The remaining notes are on the crystal's structure and ground state.", "Without spin–orbit coupling, a wide gap in r²SCAN+rVV10 of an oxide of Bi is typically within about 10% of the measured edge of absorption.", "With spin–orbit coupling a gap in r²SCAN+rVV10 is usually too narrow, so it needn't be nearer the real one than the gap without."], "caution": "The crystal's structure or ground state is in some doubt; see the notes after the results.", "values": {"gap_slope_with_pressure_meV_per_GPa": -56.4, "gap_slope_with_log_volume_eV": 1.75, "least_direct_gap_slope_with_log_volume_eV": 2.44, "hydrostatic_bulk_modulus_GPa": 31.0}, "structure": {"cell": {"a": 5.659, "b": 6.787, "c": 8.321, "alpha": 76.63, "beta": 75.5, "gamma": 70.26}, "sites": [["Bi", "1a", 0, 0, 0], ["Bi", "1a", 0.0741, 0.427, 0.6459], ["Bi", "1a", 0.5796, 0.6027, 0.3316], ["Bi", "1a", 0.9051, 1.0035, 0.5284], ["V", "1a", 0.4448, 0.145, 0.2817], ["V", "1a", 0.5812, 0.8212, 0.8935], ["O", "1a", 0.2194, 0.7032, 0.5038], ["O", "1a", 0.1744, 0.0972, 0.2695], ["O", "1a", 0.3436, 0.7154, 1.0073], ["O", "1a", 0.4022, 0.2945, 0.4386], ["O", "1a", 0.4412, 0.0792, 0.8541], ["O", "1a", 0.5897, 0.2585, 0.1034], ["O", "1a", 0.7405, 0.7337, 0.7027], ["O", "1a", 0.6668, 0.9008, 0.3368], ["O", "1a", 0.8039, 0.7672, 0.0218], ["O", "1a", 0.8366, 0.4193, 0.4925], ["O", "1a", 1.0222, 0.0617, 0.7351]], "relaxed_in": "r²SCAN+rVV10", "starting_structure": "a calculated one from the Alexandria database"}, "ground_state": {"method": "r²SCAN+rVV10", "program": "dft", "energy_above_hull_meV_per_atom": 100, "band_gap_eV": 3.1, "band_gap_with_spin_orbit_eV": 2.85, "magnetic_order": "none"}, "notes_on_the_results": {"notes": ["With 2% less and more volume (steps of 0.02 in ln V), and the shape and atoms relaxed, the pressure changes by +0.65 and −0.59 GPa, which is a bulk modulus of 31.0 GPa. Each 1% of volume changes a by 0.26%, b by 0.36% and c by 0.46%, and the angles too.", "The r²SCAN+rVV10 gap changes by −34 meV when squeezed and by +36 meV when stretched, so dE/d ln V is 1.75 eV and dE/dP is −56.4 meV per GPa.", "The least direct gap changes by −48 meV when squeezed and by +50 meV when stretched, so its dE/d ln V is 2.44 eV and its dE/dP is −78.7 meV per GPa.", "The remaining notes are on the crystal's structure and ground state.", "The crystal's relaxation moved far from the starting structure.", "The crystal's strongest bonds, judged by their lengths, formed layers before its relaxation, and now form a three-dimensional network.", "By learned potentials' estimate, a mixture with Bi₃VO₇ (from OQMD, space group P-1), which is large and not calculated here, lies about 7 meV per atom below the lowest calculated mixture of competing phases. That is too little for an estimate to count, so the energy above the hull may be too low. The estimate rests on a structure that a learned potential relaxed, and DFT didn't.", "Another structure of this formula, one from the Materials Project in space group P2_1/c, lies 100 meV per atom below the crystal."]}, "run_times": {"this_property": ["r²SCAN+rVV10 relaxation in a fixed cell, 11 runs (17 atoms, 140 k-points): from 32 s (1 step) to 3.0 min (8 steps) on 16 vCPUs (Intel Xeon), summing to 21 min.", "r²SCAN+rVV10 single point with band energies, 3 runs (17 atoms, 32 k-points, bands at 75 k-points): 18 to 25 s each on 16 vCPUs (Intel Xeon), summing to 65 s.", "Together these used 5.8 vCPU-hours."]}}